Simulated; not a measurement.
{"formula": "Rb2Sn2SbP", "space_group": "P3m1", "property": "band gap", "method": {"name": "HSE06, without phonons or spin–orbit coupling, but for the values that name the coupling", "program": "dft", "known_error": "In our tests on 27 semiconductors to which it gave under 1 eV, HSE06 missed the measured gap by 0.2 eV on average."}, "notes": ["The change that spin–orbit coupling makes to the gap is from HSE06 made self-consistent with it.", "The gap with the coupling is the one to compare with measurement.", "In our tests on 16 gaps under 4 eV, HSE06 with the coupling was 0.2 eV narrower than measured on average, and it can be 1 eV narrower in an ionic crystal.", "The remaining notes are on the crystal's structure and ground state.", "The ground state's two gaps alone don't show whether spin–orbit coupling has inverted the bands."], "values": {"band_gap_eV": 0.62, "gap_type": "direct", "valence_top_at": "Γ", "conduction_bottom_at": "Γ", "least_direct_gap_eV": 0.62, "band_gap_with_spin_orbit_eV": 0.36, "least_direct_gap_with_spin_orbit_eV": 0.36}, "structure": {"cell": {"a": 4.232, "c": 13.354}, "sites": [["Rb", "1a", 0, 0, 0], ["Rb", "1b", "1/3", "2/3", 0.4761], ["Sn", "1c", "2/3", "1/3", 0.2628], ["Sn", "1c", "2/3", "1/3", 0.7849], ["Sb", "1a", 0, 0, 0.6749], ["P", "1b", "1/3", "2/3", 0.1743]], "relaxed_in": "r²SCAN+rVV10", "starting_structure": "a calculated one from the Open Quantum Materials Database"}, "ground_state": {"method": "r²SCAN+rVV10", "program": "dft", "energy_above_hull_meV_per_atom": 31, "band_gap_eV": 0.48, "band_gap_with_spin_orbit_eV": 0.26, "magnetic_order": "none"}, "run_times": {"this_property": ["HSE06 single point with band energies (6 atoms, 98 k-points, bands at 3 k-points): 39 s on 16 vCPUs (Intel Xeon).", "HSE06+SOC single point with band energies, 3 runs (6 atoms, 98 k-points): from 3.9 min (bands at 1 k-point) to 9.3 min (bands at 4 k-points) on 16 vCPUs (Intel Xeon), summing to 20 min.", "Together these used 5.6 vCPU-hours."]}}